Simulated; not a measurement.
{"property": "binding energies and charge levels of a defect pair", "host": "bulk 2H-WS₂", "formula": "WS2", "space_group": "P6_3/mmc", "defect": "Mo on a site of W next to an interstitial H", "symbol": "Mo_W–H_i", "method": "The defects' values and the gaps are calculated by DFT, and not measured. The main ones are the hybrid HSE06's, with r²SCAN's beside them where those were obtained. The program is the DFT code, a plane-wave PAW code, at 420 eV, with one mean-value k-point in each supercell. In every functional the cell is held at the measured lattice, and the host's sites and the distances between them are r²SCAN's. At each charge r²SCAN relaxed many starts in the small cell (sites, bonds made or broken, spins and random moves), and the best of those in the main cell. HSE06 then relaxed the best few at the charges that might be stable, with further starts where a carrier might settle on one atom. Charged cells have Kumagai and Oba's correction (Phys. Rev. B 89, 195205), by our own code, with the static permittivity. Band edges are the perfect crystal's in the same functional, a hybrid's from a coarse mesh plus r²SCAN's change to a fine one, and they aren't shifted to the measured gap. As a check of the size, r²SCAN's lowest structures were relaxed again in the large cell. There is no spin–orbit coupling, dispersion term or vibrational energy. Each run's spin is collinear and fixed. Open shells with no net spin were tried only on dangling bonds in a covalent crystal, or where some moments had turned over by themselves. Holes on separate anions were mostly tried only with parallel spins, so their net spin is undecided.", "known_error": "Against 60 measured levels of pairs, most of them in Si and none a deep one in an oxide, this method's HSE06 missed by 0.09 eV on average and by at most 0.42, so close levels or spins may be in the wrong order, and 14 of the 60 came out metastable or at or beyond a band's edge. Against 18 measured binding energies HSE06 missed by 0.21 eV on average and by at most 0.74, nearly always binding too strongly. Other functionals' values weren't checked against measurements. Levels in wide-gap oxides and nitrides are probably less sure, since they move with the share of exact exchange. The large cell moved about 95% of r²SCAN's levels and bindings by 0.09 eV or less, though it tends to move a layered host's further. Searching 61 defects again, with three times the random moves, found a lower state in HSE06 for 5 of them, by 0.2 to 0.5 eV, and at 7 of 183 stable charges.", "definitions": "The two parts are nearest neighbours of their kinds of site, and an interstitial lies beside its partner or on an atom beside it. A binding energy is the separate parts' energy less the pair's, so it's positive where they attract. At a fixed charge the parts share it in the cheapest way that their counted states allow, which may leave a hole (h⁺) or an electron (e⁻) to the crystal. At a given Fermi level each has its own stable charge, and electrons come and go at that level. A neutral defect is the lowest of its neutral state and its charged ones with their carriers given to the crystal, at the band's edge or self-trapped. Each charge has the lowest sites, shape and spin that were found for it, so a level may join states on unlike sites. Levels are thermodynamic. Stable charges, structures and unlabelled values are HSE06's. A level at or just beyond an edge is of a localised state, and may lie inside the real gap, above all where HSE06's is too narrow. Another functional's values are for the same charges, from its own valence band, and may lie outside its own gap. They're left out where no such state was obtained in it, or its lowest isn't counted. A state isn't counted if a carrier has over 30% of its weight spread on the far half of the atoms, so shallow, hydrogen-like levels are missing, and such a donor or acceptor shows as charged across the gap. Nor is one in which the host breaks down at an extreme charge, by joining its anions with more holes than the parts bring or by further atoms leaving their sites, though most that have a milder charge's shape do count, as do most pairs with v_O at +2. Such states weren't searched in full. A state's energy is its cell's less the perfect cell's, with its electrons exchanged at the valence band's top and no reservoir for its atoms. Its nearest atoms are in Å from its middle. An atom's moment is the spin in its share of the cell, which can be a neighbour's dangling bond's. A small v is a vacancy.", "notes_with_values_in_HSE06_unless_they_name_another_method": [], "band_gap_eV": {"HSE06": 1.51, "r2SCAN": 1.09}, "binding_energies": {"at_fixed_charge": [{"reaction": "Mo_W(0) + H_i(+1) → Mo_W–H_i(+1)", "binding_eV": {"HSE06": 0.0, "r2SCAN": 0.0, "r2SCAN_in_the_large_cell": 0.01}}, {"reaction": "Mo_W(0) + H_i(0) → Mo_W–H_i(0)", "binding_eV": {"HSE06": 0.24, "r2SCAN": 0.19, "r2SCAN_in_the_large_cell": 0.19}}, {"reaction": "Mo_W(0) + H_i(-1) → Mo_W–H_i(-1)", "binding_eV": {"HSE06": 0.27, "r2SCAN": 0.22, "r2SCAN_in_the_large_cell": 0.21}}], "by_fermi_level_in_HSE06": [{"fermi_level": "the valence band's top", "reaction": "Mo_W(0) + H_i(+1) → Mo_W–H_i(+1)", "binding_eV": {"HSE06": 0.0}}, {"fermi_level": "mid-gap", "reaction": "Mo_W(0) + H_i(+1) → Mo_W–H_i(+1)", "binding_eV": {"HSE06": 0.0}}, {"fermi_level": "the conduction band's bottom", "reaction": "Mo_W(0) + H_i(-1) → Mo_W–H_i(-1)", "binding_eV": {"HSE06": 0.27}}], "between_neutral_defects_in_HSE06": {"binding_eV": {"HSE06": 0.24}, "with_their_carriers_in_the_crystal": []}}, "stable_charges_in_HSE06": [1, 0, -1], "charge_transition_levels": [{"transition": "(+1/0)", "above_valence_band_eV": {"HSE06": 0.79, "r2SCAN": 0.62, "r2SCAN_in_the_large_cell": 0.65}, "below_conduction_band_in_HSE06_eV": 0.72}, {"transition": "(0/-1)", "above_valence_band_eV": {"HSE06": 1.15, "r2SCAN": 0.86, "r2SCAN_in_the_large_cell": 0.86}, "below_conduction_band_in_HSE06_eV": 0.36}], "parts_alone": {"Mo_W": {"stable_charges_in_HSE06": [0], "charge_transition_levels": []}, "H_i": {"stable_charges_in_HSE06": [1, 0, -1], "charge_transition_levels": [{"transition": "(+1/0)", "above_valence_band_eV": {"HSE06": 1.02, "r2SCAN": 0.81, "r2SCAN_in_the_large_cell": 0.83}, "below_conduction_band_in_HSE06_eV": 0.49}, {"transition": "(0/-1)", "above_valence_band_eV": {"HSE06": 1.18, "r2SCAN": 0.89, "r2SCAN_in_the_large_cell": 0.88}, "below_conduction_band_in_HSE06_eV": 0.33}]}}, "states": [{"method": "HSE06", "charge": 1, "stable_for_fermi_levels_eV": [0.0, 0.79], "net_spin_μB": 0, "structure": "One H lies between the sites, with 3 W at 1.85 Å. One Mo lies on a 6-fold site of W, with 6 S at 2.39 Å. Those two atoms are 4.81 Å apart.", "energy_eV": {"HSE06": 5412.69}, "of_which_Kumagai_Oba_correction_eV": 0.148, "nearest_atoms": ["H -0.79 2.27 0.00", "Mo 0.79 -2.27 0.00", "W -2.39 3.20 0.00", "W 0.81 3.20 0.00", "W -0.79 0.42 0.00", "S 0.79 -4.09 -1.55", "S 0.79 -4.09 1.55", "S 2.37 -1.37 -1.55", "S -0.79 -1.38 1.56", "S 2.37 -1.37 1.55", "S -0.79 -1.38 -1.56", "S -2.39 1.35 1.57", "S 0.81 1.35 -1.57", "S -0.79 4.12 -1.57", "S 0.81 1.35 1.57", "S -0.79 4.12 1.57", "S -2.39 1.35 -1.57", "W 2.38 0.44 0.00", "W 3.94 -2.27 0.00", "W -0.78 -5.01 0.00", "W -2.36 -2.27 0.00", "W 2.36 -5.01 0.00"], "next_state_found": {"method": "HSE06", "higher_by_eV": {"HSE06": 0.03}, "net_spin_μB": 0, "structure": "One Mo lies on a 6-fold site of W, with 6 S at 2.39 Å. One H lies between the sites, with 3 W at 1.85 Å. Those two atoms are 3.66 Å apart."}}, {"method": "HSE06", "charge": 0, "stable_for_fermi_levels_eV": [0.79, 1.15], "net_spin_μB": 1, "structure": "One Mo lies on a 6-fold site of W, with 6 S at 2.37 to 2.63 Å. One H lies between the sites, with 1 S at 1.39 Å. Those two atoms are 4.02 Å apart. Its largest moments, in μB, are 0.66 on Mo, 0.12 on H and 0.10 on S.", "energy_eV": {"HSE06": 5413.48}, "of_which_Kumagai_Oba_correction_eV": 0, "nearest_atoms": ["Mo 1.29 -0.75 -1.35", "H -1.29 0.75 1.35", "S -0.43 0.24 0.39", "S 1.25 -2.57 -2.86", "S 2.85 0.20 -2.86", "S -0.33 0.19 -2.80", "S 1.25 -2.53 0.25", "S 2.82 0.18 0.25", "S -1.92 2.94 0.28", "S -3.51 0.19 0.28", "S -0.34 2.02 3.35", "S -1.92 -0.72 3.35", "W -0.34 2.02 -1.26", "W -1.92 -0.72 -1.26", "W 2.82 -3.46 -1.29", "W 4.41 -0.72 -1.29", "W -0.33 -3.45 -1.28", "W 2.82 2.01 -1.28", "S -3.49 2.01 3.34"], "next_state_found": {"method": "HSE06", "higher_by_eV": {"HSE06": 0.08}, "net_spin_μB": 1, "structure": "One H lies between the sites, with 2 W at 1.81 Å and 1 Mo at 2.08 Å. One Mo lies on a 6-fold site of W, with 1 H at 2.08 Å, 6 S at 2.35 to 2.45 Å and 2 W at 3.02 Å. Those two atoms are 2.08 Å apart. Its largest moments, in μB, are 0.71 on Mo."}}, {"method": "HSE06", "charge": -1, "stable_for_fermi_levels_eV": [1.15, 1.51], "net_spin_μB": 0, "structure": "One Mo lies on a 6-fold site of W, with 6 S at 2.35 to 2.77 Å. One H lies between the sites, with 1 S at 1.42 Å. Those two atoms are 4.19 Å apart.", "energy_eV": {"HSE06": 5414.625}, "of_which_Kumagai_Oba_correction_eV": 0.144, "nearest_atoms": ["Mo 1.37 -0.79 -1.36", "H -1.37 0.79 1.36", "S -0.39 0.22 0.51", "S -0.25 0.14 -2.78", "S 1.35 -2.64 -2.84", "S 2.96 0.15 -2.84", "S -3.41 0.14 0.32", "S -1.83 2.88 0.32", "S 1.35 -2.55 0.27", "S 2.88 0.11 0.27", "S -0.22 1.95 3.39", "S -1.81 -0.79 3.39", "W -0.25 1.94 -1.20", "W -1.80 -0.75 -1.20", "S -3.38 1.95 3.38", "W 2.91 -3.51 -1.27", "W 4.50 -0.77 -1.26", "W -0.22 -3.50 -1.25", "W 2.92 1.94 -1.25"], "next_state_found": {"method": "HSE06", "higher_by_eV": {"HSE06": 0.23}, "net_spin_μB": 0, "structure": "One Mo lies on a 6-fold site of W, with 6 S at 2.38 to 2.43 Å and 1 H at 3.02 Å. One H lies between the sites, with 1 S at 1.44 Å. Those two atoms are 3.02 Å apart."}}], "search": {"charges_tried": [-3, -2, -1, 0, 1, 2, 3], "r2SCAN_relaxations_in_the_small_cell": 329, "r2SCAN_relaxations_in_the_main_cell": 31, "HSE06_relaxations": 12}, "host_crystal": {"lattice": "measured (Schutte et al., Journal of Solid State Chemistry, 1987, doi:10.1016/0022-4596(87)90057-0), with the atoms relaxed in r²SCAN", "primitive_cell_Å": ["3.1530 0.0000 0.0000", "-1.5765 2.7306 0.0000", "0.0000 0.0000 12.3230"], "atoms_Å": ["W 0.0000 1.8204 3.0808", "W 1.5765 0.9102 9.2423", "S 0.0000 1.8204 7.6779", "S 1.5765 0.9102 4.6451", "S 1.5765 0.9102 1.5164", "S 0.0000 1.8204 10.8066"], "static_permittivity_in_r2SCAN_xx_yy_zz": [13.4, 13.4, 5.8], "supercells": {"small": {"atoms": 72, "nearest_image_Å": 10.9}, "main": {"atoms": 120, "nearest_image_Å": 12.6, "matrix": [[0, -4, 0], [1, 0, 1], [-5, -3, 0]], "k_point": [0.23, 0.27, 0.25]}, "large": {"atoms": 240, "nearest_image_Å": 17.6}}}, "run_times": ["search of many r²SCAN relaxations, four at a time, in the small cell, 10 runs (72 to 73 atoms): 797 to 1,429 s each on 16 vCPUs (AMD EPYC).", "r²SCAN relaxation, in the main cell, 32 runs: 48 to 266 s each on 8 vCPUs (AMD EPYC, Intel Xeon).", "HSE06 band edges, in the primitive cell (6 atoms): 13 s on 32 vCPUs (AMD EPYC).", "r²SCAN band edges, in the primitive cell, 2 runs (6 atoms): 6 to 11 s each on 32 vCPUs (AMD EPYC).", "HSE06 relaxation, in the main cell, 13 runs: 6 to 16 s each on one H100.", "r²SCAN relaxation, in the large cell, 4 runs: 4 to 8 s each on one H100."]}